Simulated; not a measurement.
{"formula": "Ba3AgSn", "space_group": "P2_1/m", "property": "relaxed structure and formation energy", "method": {"name": "r²SCAN", "program": "dft", "known_error": "On alloys and other crystals with few anions or none in our tests, it missed measured formation enthalpies by 0.05 eV per atom and volumes by 1.5% on average. Its competing phases and elements may have used any of our builds. Put on one zero, their energies agreed within 0.13 meV per atom in nine of ten, but about one magnetic run in fifty ended in another state."}, "notes": ["A learned potential took the relaxation's first steps, and DFT finished it. No distortion of lower symmetry was looked for, except any that an order of spins or orbitals brings, so the crystal may be unstable against one.", "The values with spin–orbit coupling rest on a further run, with no atom moved and the spins started along c. All the others leave it out.", "The hull is built from a list of measured and predicted phases of these elements, in the same method. Most of those were relaxed by a learned potential and then loosely by DFT, which in a few left the potential's cell as it was.", "In our tests the cohesive energies of 22 transition metals missed by 0.4 eV per atom on average, and a compound carries its elements' errors in proportion.", "The states at the Fermi level are averaged over about 0.1 eV.", "A label such as Ba1 counts that element's sites, in the structure's order.", "The formation energy is relative to bcc Ba, fcc Ag and grey Sn.", "Our list of phases has no other structure of this formula, so none was compared.", "r²SCAN puts grey tin, the reference for Sn, about 0.1 eV per atom too far below white tin, the metal (against the real difference in Mehl et al., arXiv:2010.07168). So a metal's formation energy can be about 0.1 eV too high for each Sn atom, as our fit to measured intermetallics also finds, with a wide scatter. That changes its energy above the hull only where elemental Sn is a competing phase.", "r²SCAN can give a metal moments that are too large, or that the real one lacks, and can choose the wrong order."], "structure": {"cell": {"a": 8.735, "b": 5.36, "c": 9.56, "beta": 114.19}, "sites": [["Ba", "2e", 0.0537, 0.25, 0.2111], ["Ba", "2e", 0.3241, 0.25, 0.9278], ["Ba", "2e", 0.6282, 0.25, 0.4089], ["Ag", "2e", 0.0471, 0.25, 0.5589], ["Sn", "2e", 0.6805, 0.25, 0.8149]], "relaxed_in": "r²SCAN", "before_relaxation": {"source": "a calculated one from the Alexandria database", "space_group": "P2_1/m", "cell": {"a": 8.907, "b": 5.364, "c": 9.461, "beta": 112.75}, "sites": [["Ba", "2e", 0.0631, 0.25, 0.2163], ["Ba", "2e", 0.3207, 0.25, 0.9301], ["Ba", "2e", 0.6335, 0.25, 0.4112], ["Ag", "2e", 0.0486, 0.25, 0.5657], ["Sn", "2e", 0.6736, 0.25, 0.8168]]}}, "values": {"formation_energy_eV_per_atom": -0.513, "energy_above_hull_meV_per_atom": 55, "cohesive_energy_eV_per_atom": 2.96, "band_gap_eV": 0.0, "states_at_fermi_level_per_eV_per_atom": 0.43, "unenhanced_sommerfeld_coefficient_mJ_per_K2_per_mol_of_atoms": 1.0, "density_g_per_cm3": 5.19, "volume_Å3_per_atom": 40.83, "magnetic_order": "antiferromagnetic", "kind_of_order_is_decided_in_this_method": true, "net_moment_μB_per_formula_unit": 0.0, "formation_energy_with_spin_orbit_eV_per_atom": -0.514, "band_gap_with_spin_orbit_eV": 0.0, "states_at_fermi_level_with_spin_orbit_per_eV_per_atom": 0.43, "dimensions_of_bonding": 3, "is_polar": false, "nearest_neighbours_Å": {"Ag–Ag": 2.89, "Ba–Ag": 3.34, "Ba–Sn": 3.62}, "neighbours": {"Ba1": "3 Ag (1 at 3.35 and 2 at 3.79 Å), 3 Sn (2 at 3.62 and 1 at 3.85 Å) and 3 Ba (2 at 4.03 and 1 at 4.26 Å)", "Ba2": "1 Ag at 3.36 Å, 3 Sn (2 at 3.65 and 1 at 3.69 Å) and 8 Ba at 3.88 to 4.34 Å [distorted cuboctahedron]", "Ba3": "3 Ag (1 at 3.34 and 2 at 3.82 Å), 3 Sn (1 at 3.72 and 2 at 3.78 Å) and 8 Ba at 4.27 to 4.58 Å", "Ag": "2 Ag at 2.89 Å (136° apart) and 7 Ba (3 at 3.34 to 3.36 and 4 at 3.79 to 3.82 Å)", "Sn": "9 Ba at 3.62 to 3.85 Å"}, "lowest_mixture_of_other_formulas": [{"formula": "Ba2Sn", "space_group": "Pnma", "share_of_atoms": 0.6, "formation_energy_eV_per_atom": -0.769, "structure_is_from": "the Materials Project"}, {"formula": "BaAg", "space_group": "Pnma", "share_of_atoms": 0.4, "formation_energy_eV_per_atom": -0.267, "structure_is_from": "the Materials Project"}], "energy_above_that_mixture_meV_per_atom": 55}, "run_times": {"relaxation_and_ground_state": ["The learned potential PET-MAD, first guess at the structure, which DFT may not use (10 atoms): 14 s on 4 vCPUs (AMD EPYC).", "r²SCAN single point, 2 runs (10 atoms): 19 s (96 k-points, light settings) and 21 s (24 k-points, spin-polarised) on 4 vCPUs (AMD EPYC).", "r²SCAN single point, 9 runs (spin-polarised, light settings): from 12 s (10 atoms, 96 k-points) to 46 s (20 atoms, 48 k-points) on 16 vCPUs (AMD EPYC), summing to 3.2 min.", "r²SCAN relaxation, 5 runs: from 19 s (10 atoms, 224 k-points, 2 steps) to 77 s (20 atoms, 112 k-points, spin-polarised, 4 steps) on 16 vCPUs (AMD EPYC), summing to 3.3 min.", "r²SCAN single point with band energies (20 atoms, 112 k-points, bands at 113 k-points, spin-polarised): 2.5 min on 16 vCPUs (AMD EPYC).", "r²SCAN single point with density of states (20 atoms, 30 k-points, 240-point k-mesh for the density of states, spin-polarised): 54 s on 16 vCPUs (AMD EPYC).", "r²SCAN+SOC single point with density of states (20 atoms, 30 k-points, 240-point k-mesh for the density of states): 3.5 min on 16 vCPUs (AMD EPYC).", "Together these used 3.6 vCPU-hours."]}}